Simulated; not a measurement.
{"formula": "LaPd2Ge2", "space_group": "I4/mmm", "property": "optical response and colour of a metal", "method": {"name": "r²SCAN", "program": "dft", "known_error": "In our tests on 21 metals, its reflectance near 633 nm missed the measured one by 4 percentage points in the median, but by 19 to 28 in copper, TiN and AuAl₂, and in an earlier test by 38 in VN."}, "notes": ["The spectrum is that of independent particles, without local fields or spin–orbit coupling. The free electrons' damping isn't calculated, but taken as 0.1 eV. The transitions between bands are smeared by 0.1 eV, and their lifetimes, which would smooth peaks and dips, are left out.", "A reflectance is a flat surface's at normal incidence, and the colour is that of its mirror reflection in daylight. They and ε are means over polarisations. The film is free-standing and has that mean ε, and the sunlight is AM1.5G. The sphere is far smaller than the wavelength, and a value for a range is a mean over photon energy. The dip is the lowest clear local minimum from 390 to 750 nm, and its place is only rough.", "r²SCAN misplaces the f levels of La, so the transitions from or to them are unreliable.", "The lowest plasmon is taken as the first energy at which ε₁ rises through zero with an ε₂ under 2, or under 5 if that zero is sharp. The strongest peak of energy loss can lie far higher. Over 8 eV ε₁ often grazes zero, so the plasmon can be many eV wide, and another zero could have counted. Its energy hasn't been tested against measurement."], "caution": "The crystal's structure or ground state is in some doubt; see the notes after the results.", "structure": {"cell": {"a": 4.386, "c": 10.114}, "sites": [["La", "2a", 0, 0, 0], ["Pd", "4d", 0, 0.5, 0.25], ["Ge", "4e", 0, 0, 0.3758]], "relaxed_in": "r²SCAN", "starting_structure": "a calculated one from the Materials Project"}, "values": {"unscreened_plasma_energy_of_free_electrons_eV": 5.16, "least_unscreened_plasma_energy_over_polarisations_eV": 4.5, "polarisation_of_plasmon_and_onset": "along c", "lowest_plasmon_eV": 14.18, "interband_onset_eV": null, "reflectance_percent": {"450 nm": 35, "550 nm": 43, "633 nm": 44, "650 nm": 48}, "permittivity_at_633_nm": {"ε1": -0.67, "ε2": 7.7}, "dip_in_reflectance": {"wavelength_nm": 400, "reflectance_percent": 33}, "interband_ε2": {"0.5 eV": 43, "0.75 eV": 31, "1 eV": 20, "1.25 eV": 13, "1.5 eV": 12, "2 eV": 7.5, "3 eV": 7.9, "5 eV": 9.2}, "plasmonic_quality_−ε1/ε2_at_633_nm": 0.09, "colour_CIELAB": {"L*": 71, "a*": -3, "b*": 7, "C*": 8}, "sunlight_absorbed_by_an_opaque_piece_percent": 44, "daylight_through_a_10_nm_film_percent": 42, "width_of_hyperbolic_range_eV": 0.0, "absorption_of_a_small_sphere_in_water_um2_per_um3": {"400 to 700 nm": 24, "700 to 1350 nm": 7.7}, "mean_interband_ε2_from_800_to_2500_nm": 22}, "ground_state": {"method": "r²SCAN", "program": "dft", "energy_above_hull_meV_per_atom": 0, "magnetic_order": "none"}, "notes_on_the_results": {"notes": ["The free electrons' plasma energy is 5.16 eV (4.5 across c and 6.3 along c). The plasmon is given for light polarised along c, where the crystal conducts best. That polarisation's ε₁ first rises through zero at 2.66 eV, but with an ε₂ of 5.6 that is too damped to count as a plasmon. The lowest zero that is sharp, or has little loss, is the plasmon at 14.18 eV.", "Up to 8 eV, the mean ε₂ of the transitions between bands has local peaks of 10 at 2.3 eV and 10 at 4.4 eV. For light polarised along c, the ε₂ of the transitions between bands is already over 1 at 0.3 eV, the lowest energy that is looked at, so no onset is given. A clear window, in which it stays under 1 just above the plasmon, is looked for only where the plasmon lies under 5 eV.", "At 633 nm, by axis, ε is 1.6 + 8.6i across c and −5.3 + 5.9i along c. Depending on the polarisation, it reflects 36% across c and 59% along c, a contrast of 23 points.", "The absorption of a small sphere of it in water has no strong, clear peak between 0.5 and 5 eV. The sphere's plasmon needs ε₁ near −3.5 and a small ε₂.", "From 1.89 eV to 2.65 eV, ε₁ is negative for one polarisation and positive for another, and that is the widest of several such stretches. But to count as hyperbolic it has to be larger in size than ε₂ in both, and no such range is 0.05 eV wide. Within that stretch it comes nearest at 2.12 eV, where ε is 4.3 + 10i across c and −3.2 + 7.0i along c.", "The remaining notes are on the crystal's structure and ground state.", "Learned potentials relaxed some other structures of this formula and put them higher, and DFT didn't calculate them, so one may still be lower."]}, "run_times": {"this_property": ["r²SCAN single point with independent-particle optics (5 atoms, 600 k-points, 51 empty bands): 18 min on 4 vCPUs (AMD EPYC)."]}}